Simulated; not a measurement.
{"formula": "Ba2MgUTe5", "space_group": "Cmc2_1", "property": "electric field gradients and quadrupole couplings", "method": {"name": "r²SCAN+rVV10", "program": "dft", "known_error": "In our tests on 74 crystals, none a known magnet or with a U, 83 quadrupole couplings lay typically 10% from the measured ones, but small ones can be far off, and in four salts with nearly degenerate d orbitals Fe's Mössbauer splittings were mostly 1.6 to 3 times too large."}, "notes": ["The gradients are for atoms at rest. Vzz is the tensor's principal value of largest size. A coupling is the size of eQVzz/h, for the isotope's tabulated quadrupole moment Q (Stone, IAEA, INDC(NDS)-0833, 2021). A site's number counts its element's sites in the structure's order.", "Spin–orbit coupling is left out, which can move the gradients at and beside U and Te. In our tests it moved some heavy elements' by next to nothing, and Bi's in Bi₂Se₃ by over half.", "The gradients are those of the magnetic state, whose order, uneven filling of the orbitals or slight distortion can give a site a gradient or an asymmetry that the structure's symmetry forbids. Where it makes a site's atoms differ, the largest is given. An NQR line leaves out the hyperfine field of that order, which would split it.", "The remaining notes are on the crystal's structure and ground state.", "A partly filled 5f shell has several states in r²SCAN, and a calculation can end in one that is up to 0.1 eV per atom above the lowest, with another gap and another ranking of the magnetic orders.", "The ground state's moments on uranium are the spins alone, without the orbital moments that spin–orbit coupling brings. The real moments on uranium, and their order, may be quite different, or they may vanish.", "r²SCAN+rVV10 can choose the wrong magnetic order, or give one to a crystal that really has none."], "caution": "Some of these results are doubtful; see the notes after them.", "values": {"sites": {"Ba1": {"Vzz_1e21_V_per_m2": 6.27, "asymmetry": 0.71, "isotope": "137Ba", "quadrupole_coupling_size_MHz": 35.8, "highest_NQR_line_MHz": 19.4}, "Ba2": {"Vzz_1e21_V_per_m2": 4.27, "asymmetry": 0.5, "isotope": "137Ba", "quadrupole_coupling_size_MHz": 24.4, "highest_NQR_line_MHz": 12.7}, "Mg": {"Vzz_1e21_V_per_m2": 1.58, "asymmetry": 0.54, "Vzz_axis": "towards a neighbouring Te", "isotope": "25Mg", "quadrupole_coupling_size_MHz": 7.59, "highest_NQR_line_MHz": 2.17}, "U": {"Vzz_1e21_V_per_m2": null}, "Te1": {"Vzz_1e21_V_per_m2": -4.16, "asymmetry": 0.75}, "Te2": {"Vzz_1e21_V_per_m2": -2.42, "asymmetry": 0.63}, "Te3": {"Vzz_1e21_V_per_m2": 3.29, "asymmetry": 0.76}, "Te4": {"Vzz_1e21_V_per_m2": -3.18, "asymmetry": 0.92}, "Te5": {"Vzz_1e21_V_per_m2": 9.17, "asymmetry": 0.3}}}, "structure": {"cell": {"a": 4.642, "b": 19.809, "c": 14.148}, "sites": [["Ba", "4a", 0, 0.1116, 0], ["Ba", "4a", 0, 0.1256, 0.3735], ["Mg", "4a", 0, 0.4441, 0.2464], ["U", "4a", 0, 0.2062, 0.6713], ["Te", "4a", 0, 0.0537, 0.6378], ["Te", "4a", 0, 0.2896, 0.0276], ["Te", "4a", 0, 0.3065, 0.32], ["Te", "4a", 0, 0.3575, 0.6839], ["Te", "4a", 0, 0.4969, 0.9186]], "relaxed_in": "r²SCAN+rVV10", "starting_structure": "a calculated one from the Alexandria database"}, "ground_state": {"method": "r²SCAN+rVV10", "program": "dft", "energy_above_hull_meV_per_atom": 12, "magnetic_order": "antiferromagnetic"}, "notes_on_the_results": {"notes": ["In 10²¹ V/m², Vzz comes out as −6.58 (asymmetry 0.78) at U. That isn't given as a value, since the f shell may be partly filled, and this calculation can't be relied on for which of its orbitals are filled.", "Where the asymmetry is near 1, Vzz's sign and axis say little.", "The remaining notes are on the crystal's structure and ground state.", "The ground state's band edges weren't searched for again with spin–orbit coupling, so its gap with that may be too wide.", "In r²SCAN+rVV10, a gap as narrow as this crystal's is often half the real one, or less."]}, "run_times": {"this_property": ["r²SCAN+rVV10 single point with electric field gradients, with its SCF unconverged (36 atoms, 40 k-points, spin-polarised): 27 min on 16 vCPUs (Intel Xeon).", "r²SCAN+rVV10 single point with electric field gradients (36 atoms, 40 k-points, spin-polarised): 25 min on 32 vCPUs (Intel Xeon).", "Together these used 20 vCPU-hours."]}}